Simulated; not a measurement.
{"formula": "Cu2WS4", "space_group": "P-42m", "property": "second-order optical susceptibility", "method": {"name": "r²SCAN perturbation theory to third order, for the electrons at low frequency with the ions held, on the structure from r²SCAN+rVV10", "program": "The DFT code, with our own scripts for the figures over directions", "known_error": "In our tests on CdTe, ZnGeP₂, GaAs and ZnO, whose gaps in r²SCAN are under 1.5 eV, the largest entries were 1.2, 1.2, 1.35 and 3.2 times those measured with infrared light (ZnO's by Zu et al., arXiv:2304.14532), and a smaller entry was far rougher."}, "notes": ["The response has local fields but no excitons, and keeps r²SCAN's own gap, which is about 1.6 eV on its k-mesh, though a mesh can miss the band edges.", "d is half of χ⁽²⁾, in Voigt's notation with x, y and z along a, b and c. Symmetry, and Kleinman's at low frequency, gives the entries that aren't listed, and all change sign in the inverted crystal.", "A powder's d is Kurtz and Perry's root mean square over orientations, which ignores phase matching. The largest d is a size, without its sign.", "Copper's filled 3d levels lie too high in r²SCAN, which often makes the gap far too narrow, so the electrons' response may be several times too large.", "A direction in square brackets is a lattice vector's.", "The values leave out spin–orbit coupling.", "The remaining notes are on the crystal's structure and ground state.", "r²SCAN+rVV10 puts Cu's and Ag's filled d levels too high, so such a compound's gap is typically 0.6 to 1.1 eV too narrow, and can close."], "caution": "The crystal's structure or ground state is in some doubt; see the notes after the results.", "values": {"powder_d_pm_per_V": 7.48, "largest_d_with_pump_and_harmonic_polarised_alike_pm_per_V": 10.2, "light_polarised_for_that_d": "along [111]", "d_pm_per_V": {"d14": 8.85}, "refractive_indices_for_light_polarised": {"across c": 2.556, "along c": 2.085}, "miller_ratio_pm_per_V": 0.067}, "structure": {"cell": {"a": 5.384, "c": 5.188}, "sites": [["Cu", "2e", 0.5, 0, 0], ["W", "1a", 0, 0, 0], ["S", "4n", 0.2394, 0.2394, 0.2487]], "relaxed_in": "r²SCAN+rVV10", "starting_structure": "a calculated one from the Materials Project"}, "ground_state": {"method": "r²SCAN+rVV10", "program": "dft", "energy_above_hull_meV_per_atom": 46, "magnetic_order": "none"}, "notes_on_the_results": {"notes": ["Miller's ratio is the powder's d over the cube of the mean linear susceptibility. The run bounds its own numerical error at 0.01 pm/V in an entry of d.", "The remaining notes are on the crystal's structure and ground state.", "Another structure of this formula, a measured one (COD 7117863) in space group I-42m, lies 7 meV per atom below the crystal."]}, "run_times": {"this_property": ["r²SCAN DFPT Raman tensors and χ⁽²⁾ with their ground state (7 atoms, 5×5×5 k-mesh, further k-points of its own for the field's response): 72 s on 16 vCPUs (Intel Xeon)."]}}